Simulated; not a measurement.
{"formula": "BaNb2V2O11", "space_group": "R-3m", "property": "surface energy and band edges", "of": {"face": "(1 0 -1 10)", "terminations": ["O, with BaVO3 (out of BaV2O5) at 1.44 Å, Nb at 2.21 Å, O at 2.44 Å, 4 O at 2.68 Å and Nb at 3.15 Å beneath it as cut", "O, with VO2 (out of BaV2O5) at 1.43 Å, Nb at 2.20 Å, O at 2.44 Å, 4 O at 2.68 Å and Nb at 3.15 Å beneath it as cut"]}, "method": {"name": "r²SCAN on a slab", "program": "dft"}, "notes": ["The cut isn't flat, but goes round some atoms.", "The cut breaks 13.5 Ba–O (2.82 to 3.21 Å) and 2.9 Nb–O (1.90 to 2.05 Å) bonds per nm², for the two new faces together.", "The slab's two sides differ, so its energy and stress are their means, and any pair of numbers is in the order of the terminations.", "The slab is bare and stoichiometric. A learned potential (PET-OMat) chose its cut.", "The remaining notes are on the crystal's structure and ground state.", "In our tests on thirteen oxides of pentavalent V, the gap in r²SCAN was from 13% narrower than the measured one to 30% wider, and more often wider."], "caution": "Some of these results are doubtful; see the notes after them.", "structure": {"cell": {"a": 5.556, "c": 28.258}, "sites": [["Ba", "3a", 0, 0, 0], ["Nb", "6c", 0, 0, 0.1306], ["V", "6c", 0, 0, 0.3982], ["O", "6c", 0, 0, 0.3402], ["O", "9d", 0.5, 0, 0.5], ["O", "18h", 0.1616, 0.8384, 0.0831]], "relaxed_in": "r²SCAN", "starting_structure": "a calculated one from the Materials Project", "slab": {"atoms": 128, "thickness_A": 19.5, "surface_cell": {"a": 5.56, "b": 18.6, "gamma": 90.0}}}, "values": {"mean_surface_energy_J_per_m2": null, "ionisation_energy_eV": null, "electron_affinity_eV": null}, "ground_state": {"method": "r²SCAN", "program": "dft", "energy_above_hull_meV_per_atom": 0, "magnetic_order": "none"}, "notes_on_the_results": {"notes": ["As cut, the slab has an electric field inside, from a polar cut or from charge that passes between its sides, and it wasn't relaxed. Another termination of this face needn't have one. Such a field tilts a slab's levels, and makes its energy depend on its thickness. So its figures are unreliable, and none is given as a value."], "on_the_method": {"known_error": "None applies, since it gives no value."}}, "run_times": {"this_property": ["The learned potential PET-OMat, first guess at the structure, which DFT may not use (16 atoms): 7 s on 4 vCPUs (Intel Xeon).", "The learned potential PET-OMat, screening and relaxations of candidate slabs, 4 runs (at most 128 atoms): from 3.2 min (1 face) to 17 min (13 faces) on 16 vCPUs, summing to 37 min.", "r²SCAN relaxation in a fixed cell, 4 runs (6 k-points, cell with vacuum): from 30 s (64 atoms, 10 steps) to 2.1 min (80 atoms, 14 steps) on 16 vCPUs (AMD EPYC), summing to 4.7 min.", "r²SCAN single point, 4 runs: from 18 s (16 atoms, 64 k-points) to 68 s (64 atoms, 12 k-points, cell with vacuum) on 4 vCPUs, summing to 2.2 min.", "r²SCAN single point, 8 runs: from 18 s (48 atoms, 6 k-points, cell with vacuum) to 7.1 min (96 atoms, 40 k-points, cell with vacuum) on 16 vCPUs, summing to 13 min.", "r²SCAN single point with band energies, 2 runs (12 k-points, bands at 18 k-points, cell with vacuum): 96 s (96 atoms) and 1.7 min (80 atoms) on 16 vCPUs (AMD EPYC).", "r²SCAN single point with band energies (16 atoms, 32 k-points, bands at 1 k-point): 6 s on 4 vCPUs (AMD EPYC).", "HSE06 single point (16 atoms, 32 k-points): 32 s on 16 vCPUs (Intel Xeon).", "HSE06 single point (64 atoms, 6 k-points, cell with vacuum): 25 min on 16 vCPUs (AMD EPYC).", "HSE06 single point (48 atoms, 6 k-points, cell with vacuum): 61 s on 16 vCPUs (AMD EPYC).", "r²SCAN single point, 3 runs: from 73 s (16 atoms, 810 k-points) to 7.4 min (128 atoms, 30 k-points, cell with vacuum) on 16 vCPUs (AMD EPYC), summing to 12 min.", "r²SCAN single point (16 atoms, 80 k-points): 19 s on 4 vCPUs (AMD EPYC).", "Together these used 26 vCPU-hours.", "These runs were for 4 cuts of its faces together."]}}